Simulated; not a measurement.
{"title": "Selective deposition: binding and first reactions of Ru(tmm)(CO)₃ [tricarbonyl(trimethylenemethane)ruthenium] on bare RuO₂(110)", "notation": "A star marks what is bound to the surface. tmm is trimethylenemethane and CO is carbonyl.", "series": [{"series": "Selective deposition: Ru(tmm)(CO)₃ [tricarbonyl(trimethylenemethane)ruthenium] on each surface", "what_changes": "the surface"}, {"series": "Selective deposition: each precursor on bare RuO₂(110)", "what_changes": "the precursor"}], "method": {"slab": "The slab was cut from the bulk crystal, with 3 trilayers. The lowest is held at the bulk's places. For this record DFT relaxed all but the 36 held atoms of the slab's 108 (Ru₃₆O₇₂), in a periodic cell of 11.25 by 11.25 Å at 112° (1.18 nm²) that is 30 Å high.", "dft": "Plane-wave PAW DFT, with a cutoff of 540 eV (around which the plane waves fade out), a 3×3 mesh of k-points centred on Γ, Gaussian smearing of 0.2 eV and a dipole correction. Each gas is one molecule in a box, at the same cutoff. Structures were converged on r²SCAN+rVV10's own forces, to 0.03 eV/Å unless a doubt says otherwise, by our optimiser, in which a learned potential only chooses the next point. Each energy is then a single point with a search for lower electronic states, magnetic ones included. That search keeps the slab's magnetic order.", "search_for_poses": "Poses of the whole molecule were proposed by the learned potential PET-MAD-S 1.6.0, the learned potential PET-OMat-S 1.0.0 and another learned potential, from 320 starts and by brief heating. DFT relaxed 7 of the lowest. The bound state is the lowest that stayed whole, of those and of the reactions' own starts, and a lower one may exist.", "search_for_reactions": "The sorts of reaction were chosen by rule, from the molecule's groups and the face's sites. Each was searched with the potential PET-MAD (PET-MAD-S 1.6, learned from r²SCAN without spin), with D3(BJ) added, from many docked starts at a few sites of each kind and from the lowest poses, by climbing from half-made bonds and by driving them. DFT followed the likeliest paths of the likeliest sorts, going by their tops and by how firmly their products are held. A product is its own path's, and a lower one may lie at another site. A saddle has a negative curvature in DFT, and was followed down on both sides. No barrier was searched for between the gas, the bound state and a path's own start. A lower path, or another reaction altogether, may exist.", "warnings": "The optimiser's points go through the program's interface for dynamics, which can warn of a trajectory's energy whenever the search jumps to an unrelated structure. A real change of electronic state at a given structure shows against its single point, and is then listed as a doubt.", "states": "All of these are r²SCAN+rVV10's, unless a key names another method. An atom's number is its place in the cell, and a bonded neighbour is any atom within about 1.3 times the sum of the covalent radii, which at a saddle can be a mere contact. Energies count from the surface before the step, with any arriving gas far away. An imaginary wavenumber is from DFT's curvature along a direction that the optimiser's model gave, so its size is a lower limit. Atoms' moments are Hirshfeld's. Where a molecule has no bound empty level, its LUMO is a state of its box. A d band's centre is taken from 10 eV below the Fermi level to 5 eV above. The dipole is the whole cell's, and is positive where its positive end is on top. Lists of vibrations hold the other atoms still, and so can give a smaller imaginary one. Positions are those of the molecule and the atoms that hold it, with the vacuum along +z."}, "known_errors": ["This method's transition states missed our check against measurements: r²SCAN+rVV10 put 18 of 19, mostly of small molecules on silicon and metals, lower against the gas than experiments do, and was off by 0.38 eV on average (76% of their mean size, or 3.7 decades in a rate at 250 °C), and rev-vdW-DF2 by 0.30 eV (59%). A second check judged r²SCAN+rVV10's mean errors by pass marks that we fixed beforehand. Its measurements are mostly of small molecules, and its desorptions mostly of weakly bound ones, near 200 K. The 55 free-energy barriers to desorption from metals were 22% off, mostly too high, which passes, but is no better than guessing one value for all (rev-vdW-DF2 was 30% off, mostly too low, and misses). Without Au and Ag r²SCAN+rVV10's error is 32%, which would miss. The 31 on bare oxides and graphite were 18% off, which passes (rev-vdW-DF2 was 29% off, and misses). The 20 prefactors of desorption were 1.5 decades off, mostly too high, which only just passes, but is no better than guessing one value for all. The 16 free-energy barriers to a first reaction on metals were 26% off, mostly too low, which misses (rev-vdW-DF2 was 26% off, mostly too low, and misses). The 14 free-energy barriers to a layer's decomposition on metals were 51% off, mostly too high, which misses, and is no better than guessing one value for all (rev-vdW-DF2 was 50% off, and misses). The worst was four times too high, in a perfect layer that left its fragments no free site, and 3 more layers gave no value. The 10 chances that a precursor reacts at a collision were 4.2 decades off, too high in 8, which misses, and is no better than guessing one value for all (rev-vdW-DF2 was 4.0 decades off, too high in 8, and misses). About half of those references are our estimates from the dose that saturates a face, whereas the calculation is for its best site. The 12 chances that H₂ or CH₄ reacts at a collision with a metal were 1.6 decades off, too high in 12, which passes (rev-vdW-DF2 was 1.0 decades off, too high in 10, and passes). The 43 full layers' densities were 27% off, which misses. On metals the outcome was right for 42 of 43 molecules that react on heating, and 18 of 27 that leave whole, which misses. Another 5 of its slowest cases hadn't ended. No rate was checked for a precursor of Mo, Ru or Hf, on a native oxide, or for any precursor on a layer.", "In r²SCAN+rVV10, 39 bound states moved by 0.02 eV on average (1% of the binding), and by 0.2 eV at most. The tops of 34 fastest reactions moved by 0.11 eV (11% of the barrier): four were lower by 0.1 to 0.5 eV, and three were higher, the worst by 0.8 and 1.2 eV. Once a slower reaction's top fell by 0.5 eV, which made it the fastest. Both searches share their potentials and their rules for sites, so they can miss the same path.", "Outside the rates, energies are electronic ones, extrapolated to no smearing, with no zero-point, thermal or entropy terms and no spin–orbit coupling. They hold for this slab and coverage, and the slab's size wasn't varied for this case.", "The face is one ideal slab, without steps, defects or impurities other than any that its description names, and it carries one such molecule in each cell.", "These are calculated steps on ideal slabs, and no forecast of whether or where a film grows, even where the methods agree. A rule that we built on such steps called 22 of 50 published cases of selective deposition rightly (44%), where always saying “no selectivity” gets 25."], "doubts": ["Some of these results are doubtful; see the notes after them."], "binding": {"value": {"quantity": "adsorption energy, which is negative where it binds. With its sign turned it's the barrier to desorption, if none lies in the way of adsorption", "eV": {"r²SCAN+rVV10": -1.43, "optB88-vdW": -1.42, "rev-vdW-DF2": -1.18, "RPBE": 0.55}}, "relaxed_poses_above_the_lowest_in_r²SCAN+rVV10_eV": "0.00 (it reacted), 0.21 (it reacted), 0.87, 0.87, 0.90 (it reacted), 0.99 (it reacted), 1.21. These are the relaxations' own energies, before any search for a lower magnetic state.", "held_by": "2 bonds between its O and the face's Ru", "shortest_distances_Å": {"its O to the face's Ru": 2.31}, "states": {"the surface alone": {"bonded_neighbours_Å": {"Ru82": "O70 1.85, O92 1.97, O94 1.97, O99 1.97, O102 1.97", "Ru84": "O72 1.85, O97 1.97, O96 1.97, O95 1.97, O98 1.97"}, "bader_charges_e": {"Ru82": 1.73, "Ru84": 1.73}, "moments_muB": {"cell": 10.12, "Ru82": -0.88, "Ru84": -0.88}, "work_function_eV": 5.67, "d_band_centres_from_the_fermi_level_eV": {"Ru82": -1.42, "Ru84": -1.42}, "cell's_moment_by_method_muB": {"r²SCAN+rVV10": 10.1, "rev-vdW-DF2": 6.4, "optB88-vdW": 6.9, "RPBE": 7.6}, "dipole_e_Å": 0.07}, "the free molecule": {"bonded_neighbours_Å": {"Ru109": "C122 1.91, C120 1.91, C124 1.91, C111 2.08, C110 2.24, C113 2.24, C112 2.24", "O121": "C120 1.14", "O123": "C122 1.14"}, "bader_charges_e": {"Ru109": 0.9, "O121": -1.19, "O123": -1.19}, "homo_lumo_gap_eV": {"r²SCAN+rVV10": 5.03}}, "the bound molecule": {"bonded_neighbours_Å": {"Ru82": "O70 1.87, O94 1.98, O99 1.98, O92 1.98, O102 1.98, O121 2.31", "Ru84": "O72 1.87, O95 1.98, O97 1.98, O96 1.98, O98 1.98, O123 2.31", "Ru109": "C120 1.91, C122 1.91, C124 1.94, C111 2.08, C112 2.23, C113 2.23, C110 2.26", "O121": "C120 1.16, Ru82 2.31", "O123": "C122 1.16, Ru84 2.31"}, "bader_charges_e": {"Ru82": 1.76, "Ru84": 1.76, "Ru109": 0.9, "O121": -1.21, "O123": -1.21, "sum over the atoms from the gas": 0.1}, "moments_muB": {"cell": 10.23, "Ru82": -0.8, "Ru84": -0.8, "Ru109": 0.0, "O121": 0.0, "O123": 0.0}, "work_function_eV": 4.35, "dipole_e_Å": 0.94}}, "vibrations": {"method": "r²SCAN+rVV10, harmonic, with imaginary wavenumbers written as negative", "moving_atoms": "C7H6O3Ru", "zero_point_energy_less_the_reactants_eV": 0.04, "wavenumbers_per_cm": [3236, 3225, 3224, 3139, 3129, 3127, 2108, 1962, 1899, 1506, 1492, 1491, 1376, 1363, 1047, 1038, 1005, 962, 939, 932, 930, 839, 837, 795, 787, 565, 545, 535, 520, 478, 474, 455, 451, 441, 428, 425, 403, 356, 350, 215, 213, 154, 145, 113, 95, 78, 78, 63, 42, 40, 34]}, "positions_Å": "O70 -2.40 13.07 11.58; O72 2.76 9.57 11.58; Ru82 -2.39 13.07 13.44; Ru84 2.75 9.59 13.44; O92 -3.01 14.94 13.61; O94 -0.42 13.20 13.53; O95 2.14 11.46 13.53; O96 4.72 9.71 13.61; O97 0.78 9.45 13.55; O98 3.36 7.71 13.61; O99 -1.78 11.19 13.55; O102 -4.36 12.94 13.61; Ru109 0.22 11.38 17.11; C110 -1.03 9.54 17.51; C111 -0.56 10.24 18.66; C112 -1.14 11.53 18.88; C113 0.85 10.18 18.89; H114 -0.54 8.63 17.19; H115 -2.06 9.66 17.19; H116 -0.74 12.15 19.67; H117 -2.18 11.69 18.63; H118 1.28 10.78 19.67; H119 1.38 9.27 18.63; C120 -1.13 12.29 16.11; O121 -2.05 12.87 15.72; C122 1.56 10.47 16.11; O123 2.44 9.83 15.72; C124 1.28 12.96 17.48; O125 1.89 13.86 17.80"}, "notes_on_the_binding": ["In optB88-vdW the atoms' moments differ much from r²SCAN+rVV10's in the surface alone and the bound molecule.", "In rev-vdW-DF2 the atoms' moments differ much from r²SCAN+rVV10's in the surface alone and the bound molecule.", "In RPBE the atoms' moments differ much from r²SCAN+rVV10's in the surface alone and the bound molecule."], "reactions": [{"sort": "scission of its Ru–CO bond", "equation": "Ru(tmm)(CO)₃ → Ru(tmm)(CO)₂* + CO*", "reacting_bonds": {"where_the_path's_search_began": "with only the ligand brought to a Ru atom bonded to five O", "bonds_to_break": ["Ru109–C120"], "pairs_that_the_search_drew_together": ["C120–Ru83"]}, "outcome": "Two saddles were found on the path. The product has a lower form, which a learned potential found and DFT relaxed, and the way to it wasn't calculated. The reaction energy is that form's.", "doubts": ["Some of these results are doubtful; see the notes after them."], "values": [{"quantity": "barrier, from the bound molecule to the highest saddle", "eV": {"r²SCAN+rVV10": 0.89, "optB88-vdW": 0.79, "rev-vdW-DF2": 0.83, "RPBE": 1.23}, "agreement": "The slab's 3 methods with dispersion span 0.10 eV, or 11% of r²SCAN+rVV10's value."}, {"quantity": "energy of the highest saddle, from the reactants apart", "eV": {"r²SCAN+rVV10": -0.54, "optB88-vdW": -0.62, "rev-vdW-DF2": -0.35, "RPBE": 1.78}}, {"quantity": "largest rise to a saddle on the path itself, between the two states that give it in r²SCAN+rVV10", "definition": "The energy of saddle 2 less that of intermediate 1. It's the path's largest rise from a minimum to a later saddle.", "eV": {"r²SCAN+rVV10": 0.99, "optB88-vdW": 0.86, "rev-vdW-DF2": 0.87, "RPBE": 1.39}, "agreement": "The slab's 3 methods with dispersion span 0.13 eV, or 13% of r²SCAN+rVV10's value."}, {"quantity": "reaction energy with all the products on the surface, from the reactants apart", "eV": {"r²SCAN+rVV10": -2.46, "optB88-vdW": -2.56, "rev-vdW-DF2": -2.28, "RPBE": -0.13}}], "notes": ["In optB88-vdW the atoms' moments differ much from r²SCAN+rVV10's in the surface before the step, the path's start, saddle 1, intermediate 1, saddle 2, the path's end and the settled product.", "In rev-vdW-DF2 the atoms' moments differ much from r²SCAN+rVV10's in the surface before the step, the path's start, saddle 1, intermediate 1, saddle 2, the path's end and the settled product.", "In RPBE the atoms' moments differ much from r²SCAN+rVV10's in the surface before the step, the path's start, saddle 1, intermediate 1, saddle 2, the path's end and the settled product."], "states": [{"state": "the path's start", "is": "a minimum", "energy_eV": -1.43, "lengths_Å": {"Ru109–C120": 1.91, "C120–Ru83": 3.13}, "bonded_neighbours_Å": {"Ru83": "O71 1.87, O94 1.97, O95 1.97, O97 1.97, O99 1.97", "Ru109": "C120 1.91, C122 1.91, C124 1.94, C111 2.08, C112 2.23, C113 2.23, C110 2.26", "C120": "O121 1.16, Ru109 1.91"}, "bader_charges_e": {"Ru83": 1.7, "Ru109": 0.9, "C120": 0.95, "sum over the atoms from the gas": 0.1}, "moments_muB": {"cell": 10.23, "Ru83": -0.8, "Ru109": 0.0, "C120": 0.0}, "work_function_eV": 4.35, "dipole_e_Å": 0.94, "other_bonds_since_the_reactants": "Ru82–O121 and Ru84–O123 formed"}, {"state": "saddle 1", "is": "a saddle", "energy_eV": -0.54, "lengths_Å": {"Ru109–C120": 1.93, "C120–Ru83": 3.06}, "imaginary_wavenumber_per_cm": 59, "bonded_neighbours_Å": {"Ru83": "O71 1.88, O95 1.97, O94 1.97, O99 1.98, O97 1.98", "Ru109": "C124 1.85, C122 1.93, C120 1.93, C112 2.20, C113 2.20, C111 2.27", "C120": "O121 1.16, Ru109 1.93"}, "bader_charges_e": {"Ru83": 1.68, "Ru109": 0.94, "C120": 0.95, "sum over the atoms from the gas": 0.24}, "moments_muB": {"cell": 10.13, "Ru83": -0.79, "Ru109": 0.01, "C120": 0.0}, "work_function_eV": 4.7, "dipole_e_Å": 0.71, "other_bonds_since_the_reactants": "Ru82–O121 and Ru84–O123 formed, and Ru109–C110 parted"}, {"state": "intermediate 1", "is": "a minimum", "energy_eV": -1.75, "lengths_Å": {"Ru109–C120": 1.93, "C120–Ru83": 3.74}, "bonded_neighbours_Å": {"Ru83": "O71 1.85, O94 1.97, O95 1.97, O97 1.97, O99 1.97", "Ru109": "C124 1.88, C120 1.93, C122 1.93, C112 2.25, C113 2.25, C111 2.47, O103 2.05", "C120": "O121 1.14, Ru109 1.93"}, "bader_charges_e": {"Ru83": 1.73, "Ru109": 1.09, "C120": 1.05, "sum over the atoms from the gas": 0.34}, "moments_muB": {"cell": 9.32, "Ru83": -0.91, "Ru109": 0.01, "C120": 0.0}, "work_function_eV": 4.98, "dipole_e_Å": 0.53, "other_bonds_since_the_reactants": "Ru79–C110 and O103–Ru109 formed, and Ru109–C110 parted"}, {"state": "saddle 2", "is": "a saddle", "energy_eV": -0.76, "lengths_Å": {"Ru109–C120": 2.25, "C120–Ru83": 2.23}, "imaginary_wavenumber_per_cm": 228, "bonded_neighbours_Å": {"Ru83": "O71 1.96, O95 1.98, O97 1.98, O99 2.00, O94 2.00, C120 2.23", "Ru109": "C122 1.83, C124 1.88, C113 2.15, C120 2.25, O103 2.00", "C120": "O121 1.16, Ru83 2.23, Ru109 2.25"}, "bader_charges_e": {"Ru83": 1.63, "Ru109": 1.03, "C120": 0.92, "sum over the atoms from the gas": 0.19}, "moments_muB": {"cell": 9.92, "Ru83": -0.56, "Ru109": 0.01, "C120": 0.02}, "work_function_eV": 5.2, "dipole_e_Å": 0.39, "other_bonds_since_the_reactants": "Ru79–C110 and O103–Ru109 formed, and Ru109–C110 and Ru109–C111 parted"}, {"state": "the path's end", "is": "a minimum", "energy_eV": -1.7, "lengths_Å": {"Ru109–C120": 3.68, "C120–Ru83": 1.86}, "bonded_neighbours_Å": {"Ru83": "C120 1.86, O95 2.00, O94 2.00, O97 2.02, O99 2.02, O71 2.08", "Ru109": "C124 1.84, C122 1.88, C113 2.12, C111 2.28, C112 2.38, O103 2.01", "C120": "O121 1.15, Ru83 1.86"}, "bader_charges_e": {"Ru83": 1.56, "Ru109": 0.99, "C120": 1.02, "sum over the atoms from the gas": 0.29}, "moments_muB": {"cell": 10.45, "Ru83": -0.07, "Ru109": 0.02, "C120": 0.0}, "work_function_eV": 5.37, "dipole_e_Å": 0.28, "other_bonds_since_the_reactants": "Ru79–C110 and O103–Ru109 formed, and Ru109–C110 parted"}, {"state": "the settled product", "bonded_neighbours_Å": {"Ru83": "C120 1.86, O95 2.01, O94 2.01, O97 2.01, O99 2.02, O71 2.08", "Ru109": "C122 1.84, C124 1.84, C113 2.12, O103 2.12, O105 2.16", "C120": "O121 1.15, Ru83 1.86"}, "bader_charges_e": {"Ru83": 1.56, "Ru109": 1.07, "C120": 1.01}, "moments_muB": {"cell": 9.97, "Ru83": -0.05, "Ru109": 0.06, "C120": 0.0}, "work_function_eV": 5.45, "dipole_e_Å": 0.22}], "vibrations_at_its_top": {"method": "r²SCAN+rVV10, harmonic, with imaginary wavenumbers written as negative", "moving_atoms": "C7H6O3Ru", "zero_point_energy_less_the_reactants_eV": -0.01, "wavenumbers_per_cm": [3242, 3188, 3187, 3137, 3099, 3097, 2093, 1937, 1896, 1549, 1495, 1470, 1409, 1329, 1065, 1024, 1009, 983, 969, 916, 860, 838, 821, 675, 651, 572, 560, 531, 521, 484, 476, 450, 440, 440, 430, 411, 407, 386, 209, 202, 156, 146, 145, 111, 94, 71, 65, 46, 44, 38, -52]}, "positions_Å": {"saddle 1": "O71 4.35 0.88 11.57; Ru82 1.76 2.60 13.43; Ru83 4.32 0.84 13.45; Ru84 6.90 -0.89 13.43; O94 3.72 2.71 13.58; O95 6.28 0.98 13.58; O97 4.94 -1.04 13.46; O99 2.35 0.72 13.46; Ru109 3.67 -0.12 16.78; C110 1.97 -2.63 16.93; C111 2.55 -1.77 17.84; C112 1.99 -0.47 18.15; C113 3.97 -1.81 18.15; H114 2.50 -3.51 16.58; H115 0.96 -2.46 16.59; H116 2.21 -0.06 19.13; H117 1.01 -0.23 17.76; H118 4.27 -1.46 19.13; H119 4.55 -2.64 17.76; C120 2.69 1.33 15.98; O121 2.02 2.24 15.73; C122 5.38 -0.50 15.98; O123 6.48 -0.78 15.73; C124 4.45 1.03 18.01; O125 4.91 1.72 18.79", "the settled product": "O71 4.34 0.86 11.60; Ru79 0.80 -4.33 13.56; Ru81 -1.75 -2.61 13.54; Ru83 4.36 0.89 13.68; O94 3.71 2.79 13.57; O95 6.36 0.99 13.58; O97 4.99 -1.02 13.64; O99 2.34 0.77 13.60; O103 2.50 -1.71 14.78; O105 0.03 -0.07 14.83; Ru109 1.51 -0.62 16.30; C110 0.51 -4.22 15.75; C111 -0.26 -3.08 16.16; C112 -1.61 -2.86 15.74; C113 0.31 -2.14 17.15; H114 1.48 -4.30 16.22; H115 -0.05 -5.16 15.74; H116 -2.10 -2.01 16.20; H117 -2.23 -3.75 15.68; H118 -0.49 -1.64 17.69; H119 0.94 -2.69 17.85; C120 4.48 1.06 15.53; O121 4.60 1.24 16.65; C122 2.85 -1.03 17.50; O123 3.65 -1.31 18.26; C124 0.80 0.59 17.50; O125 0.38 1.35 18.25"}, "notes_on_the_results": {"doubts": ["At saddle 1 none of the step's own bonds is clearly forming or breaking: each is either well beyond a bond's length or little changed by the unstable mode, in which C113 moves most. So it's either a very loose saddle or that of another motion on the way, such as a group's turning. Values that rest on it are this path's, and a better path may lie lower."]}}, {"sort": "scission of one of its C–H bonds", "equation": "Ru(tmm)(CO)₃ → C₇H₅O₃Ru* + H*, by C–H scission", "reacting_bonds": {"where_the_path's_search_began": "at a C bonded to one C, two H and one Ru, with the molecule's H brought to an O atom bonded to two Ru, and its C to a Ru atom bonded to five O", "bonds_to_form": ["H114–O106"], "bonds_to_break": ["C110–H114"], "pairs_that_the_search_drew_together": ["C110–Ru82"]}, "outcome": "One saddle was found on the path.", "values": [{"quantity": "barrier, from the bound molecule to the highest saddle", "eV": {"r²SCAN+rVV10": 0.65, "optB88-vdW": 0.66, "rev-vdW-DF2": 0.55, "RPBE": 0.52}, "agreement": "The slab's 3 methods with dispersion span 0.11 eV, or 17% of r²SCAN+rVV10's value."}, {"quantity": "energy of the highest saddle, from the reactants apart", "eV": {"r²SCAN+rVV10": -0.78, "optB88-vdW": -0.76, "rev-vdW-DF2": -0.64, "RPBE": 1.07}}, {"quantity": "reaction energy with all the products on the surface, from the reactants apart", "eV": {"r²SCAN+rVV10": -1.36, "optB88-vdW": -1.27, "rev-vdW-DF2": -1.12, "RPBE": 0.54}}], "notes": ["In optB88-vdW the atoms' moments differ much from r²SCAN+rVV10's in the surface before the step, the path's start, the saddle and the path's end.", "In rev-vdW-DF2 the atoms' moments differ much from r²SCAN+rVV10's in the surface before the step, the path's start, the saddle and the path's end.", "In RPBE the atoms' moments differ much from r²SCAN+rVV10's in the surface before the step, the path's start, the saddle and the path's end."], "states": [{"state": "the saddle", "is": "a saddle", "energy_eV": -0.78, "lengths_Å": {"H114–O106": 1.27, "C110–H114": 1.4, "C110–Ru82": 2.21}, "angles_deg": {"C110–H114–O106": 176}, "imaginary_wavenumber_per_cm": 1428, "bonded_neighbours_Å": {"Ru82": "O70 1.95, O94 1.97, O99 1.97, O92 1.98, O102 1.99, C110 2.21", "O106": "Ru86 1.98, Ru88 2.02", "C110": "H115 1.09, H114 1.40, C111 1.45, Ru82 2.21, Ru109 2.34", "H114": "C110 1.40"}, "bader_charges_e": {"Ru82": 1.73, "O106": -0.98, "C110": -0.48, "H114": 0.45, "sum over the atoms from the gas": 0.32}, "moments_muB": {"cell": 9.47, "Ru82": -0.99, "O106": 0.15, "C110": -0.01, "H114": 0.0}, "work_function_eV": 5.01, "dipole_e_Å": 0.5}, {"state": "the path's end", "is": "a minimum", "energy_eV": -1.36, "lengths_Å": {"H114–O106": 0.97, "C110–H114": 2.54, "C110–Ru82": 2.07}, "bonded_neighbours_Å": {"Ru82": "O94 1.96, O99 1.97, O92 1.98, O102 1.99, O70 2.04, C110 2.07", "O106": "H114 0.97, Ru86 2.04, Ru88 2.07", "C110": "H115 1.09, C111 1.43, Ru82 2.07, Ru109 2.40", "H114": "O106 0.97"}, "bader_charges_e": {"Ru82": 1.73, "O106": -1.09, "C110": -0.36, "H114": 0.58, "sum over the atoms from the gas": 0.44}, "moments_muB": {"cell": 9.23, "Ru82": -1.1, "O106": 0.05, "C110": 0.0, "H114": 0.0}, "work_function_eV": 5.19, "dipole_e_Å": 0.39, "other_bonds_since_the_reactants": "Ru83–C113 formed"}]}, {"sort": "a reaction in which its Ru–C bond parts", "equation": "Ru(tmm)(CO)₃ → RuC₇H₆O₃*, with new covalent bonds", "reacting_bonds": {"where_the_path's_search_began": "as in a pose that reacted while it was relaxed", "bonds_to_form": ["C124–O103", "C122–O104", "C113–C124"], "bonds_to_break": ["Ru109–C124"], "pairs_that_the_search_drew_together": ["Ru109–O103"], "bonds_free_to_break_or_stay": ["Ru109–C113"]}, "outcome": "Two saddles were found on the path.", "values": [{"quantity": "barrier, from the bound molecule to the highest saddle", "eV": {"r²SCAN+rVV10": 1.25, "optB88-vdW": 1.36, "rev-vdW-DF2": 1.33, "RPBE": 1.91}, "agreement": "The slab's 3 methods with dispersion span 0.11 eV, or 9% of r²SCAN+rVV10's value."}, {"quantity": "energy of the highest saddle, from the reactants apart", "eV": {"r²SCAN+rVV10": -0.17, "optB88-vdW": -0.06, "rev-vdW-DF2": 0.14, "RPBE": 2.46}}, {"quantity": "reaction energy with all the products on the surface, from the reactants apart", "eV": {"r²SCAN+rVV10": -2.83, "optB88-vdW": -2.41, "rev-vdW-DF2": -2.24, "RPBE": 0.21}}], "notes": ["Where two minima follow each other on the path, the saddle between them wasn't located. They can differ in conformation or in bonding.", "In optB88-vdW the atoms' moments differ much from r²SCAN+rVV10's in the surface before the step, the path's start, saddle 1, saddle 2 and the path's end.", "In rev-vdW-DF2 the atoms' moments differ much from r²SCAN+rVV10's in the surface before the step, the path's start, saddle 1, saddle 2 and the path's end.", "In RPBE the atoms' moments differ much from r²SCAN+rVV10's in the surface before the step, the path's start, saddle 1, saddle 2 and the path's end."], "states": [{"state": "saddle 2", "is": "a saddle", "energy_eV": -0.17, "lengths_Å": {"C124–O103": 1.74, "C122–O104": 1.3, "C113–C124": 1.52, "Ru109–C124": 2.15, "Ru109–O103": 1.98, "Ru109–C113": 2.87}, "angles_deg": {"Ru109–C124–O103": 60, "Ru109–C124–C113": 101, "Ru109–C113–C124": 47}, "imaginary_wavenumber_per_cm": 361, "bonded_neighbours_Å": {"O103": "C124 1.74, Ru109 1.98, Ru87 2.03, Ru85 2.11", "O104": "C122 1.30, Ru85 2.10, Ru86 2.11", "Ru109": "C120 1.90, C122 1.97, C110 2.08, C124 2.15, C111 2.52, O103 1.98", "C113": "H118 1.09, H119 1.10, C111 1.51, C124 1.52", "C122": "O123 1.21, O104 1.30, Ru109 1.97", "C124": "O125 1.26, O103 1.74, C113 1.52, Ru109 2.15"}, "bader_charges_e": {"O103": -0.93, "O104": -1.18, "Ru109": 0.97, "C113": 0.03, "C122": 1.59, "C124": 0.87, "sum over the atoms from the gas": 0.87}, "moments_muB": {"cell": 8.55, "O103": 0.03, "O104": 0.02, "Ru109": -0.08, "C113": 0.0, "C122": 0.0, "C124": 0.02}, "work_function_eV": 4.82, "dipole_e_Å": 0.63, "other_bonds_since_the_reactants": "Ru79–O121 and Ru83–O125 formed, and Ru109–C111 and Ru109–C112 parted"}, {"state": "the path's end", "is": "a minimum", "energy_eV": -2.83, "lengths_Å": {"C124–O103": 1.34, "C122–O104": 1.38, "C113–C124": 1.51, "Ru109–C124": 3.07, "Ru109–O103": 2.25, "Ru109–C113": 3.13}, "bonded_neighbours_Å": {"O103": "C124 1.34, Ru85 2.11, Ru87 2.22, Ru109 2.25", "O104": "C122 1.38, Ru85 2.06, Ru86 2.08", "Ru109": "C120 1.82, C122 2.12, C111 2.21, C110 2.21, C112 2.34, O91 2.10, O103 2.25", "C113": "H119 1.09, H118 1.10, C124 1.51, C111 1.53", "C122": "O123 1.20, O104 1.38, Ru109 2.12", "C124": "O125 1.22, O103 1.34, C113 1.51"}, "bader_charges_e": {"O103": -1.2, "O104": -1.09, "Ru109": 0.9, "C113": 0.02, "C122": 1.4, "C124": 1.62, "sum over the atoms from the gas": 1.45}, "moments_muB": {"cell": 8.85, "O103": 0.02, "O104": 0.03, "Ru109": -0.04, "C113": 0.0, "C122": 0.0, "C124": 0.0}, "work_function_eV": 4.91, "dipole_e_Å": 0.58, "other_bonds_since_the_reactants": "Ru83–O125 and O91–Ru109 formed"}]}], "other_sorts_that_were_searched": [{"sort": "scission of its Ru–tmm bond", "equation": "Ru(tmm)(CO)₃ → Ru(CO)₃* + tmm*", "outcome": "In DFT its product fell back, with no barrier."}], "rates": {"about": "Rates are by transition-state theory, from each named method's energies on r²SCAN+rVV10's structures, with a value for each temperature. The spread is the range of the methods' logarithms. rev-vdW-DF2 and optB88-vdW are close kin, so their agreement shows little. Gases are ideal, with their translation, rigid rotation, symmetry number and spin. Calculated vibrations are r²SCAN+rVV10's harmonic ones, of the whole molecule and of the surface's light atoms that it engages. A small imaginary one counts as real, and any under 50 cm⁻¹ is raised to that. Estimated vibrations come from a rule of ours, which turns a gas's rigid motions into soft vibrations and is fitted to calculated ones, so their prefactors are only typical ones. On 919 calculated states, most of them outside that fit, it misses the free energy's thermal part by 12% on average (about 13-fold in a rate at 280 °C), and by far more with bulky ligands, so it's shifted to match a like calculated state where there is one. Every site is taken to cover 0.2 nm², to match the calculated one, to ignore its neighbours and to trap each molecule that strikes it while it's empty. Desorption follows from that by detailed balance. “At once” marks a constant over kT/h, about 10¹³ s⁻¹, where this theory fails and no spread is given. A reaction's rate is how fast an unreacted site is converted for good, if that were its only reaction. A product can fall back until its by-product leaves, or until a further step uses it up, which is assumed to take a second. Only the time that a site spends unreacted is counted, so a rate can exceed that step's. The rate includes the wait for a molecule, so it can't exceed the collisions, and methods that all reach that limit may still differ on the barrier. Tunnelling, other conformers and a weakly bound molecule's free gliding are left out, so the spread isn't the whole error. These are single steps on an ideal face, and not rates of growth.", "celsius": [150, 250, 350, 450], "gas_pressure_Pa": 10, "log10_collisions_with_a_site_per_second": [4.2, 4.2, 4.1, 4.1], "the_whole_molecule": {"vibrations": "calculated", "entropy_of_adsorption_J_per_mol_K_at_250_C_and_1_bar": -202, "desorption": {"log10_prefactor_per_second_at_250_C": 18.5, "arrhenius_activation_energy_eV_at_250_C": {"r²SCAN+rVV10": 1.32, "rev-vdW-DF2": 1.07, "optB88-vdW": 1.31}, "log10_rate_constant_per_second": {"r²SCAN+rVV10": [2.8, 5.8, 7.8, 9.3], "rev-vdW-DF2": [5.7, 8.2, 9.8, 11.0], "optB88-vdW": [2.9, 5.9, 7.9, 9.3], "spread": [2.9, 2.4, 2.0, 1.7]}}, "log10_share_of_sites_taken_if_it_did_not_react": {"r²SCAN+rVV10": [0.0, -1.7, -3.7, -5.2], "rev-vdW-DF2": [-1.5, -4.0, -5.7, -6.9], "optB88-vdW": [0.0, -1.7, -3.8, -5.2], "spread": [1.5, 2.3, 2.0, 1.7]}}, "reactions": [{"equation": "Ru(tmm)(CO)₃ → Ru(tmm)(CO)₂* + CO*", "vibrations": "calculated and estimated", "over_its_transition_state_from_the_bound_molecule": {"log10_prefactor_per_second_at_250_C": 12.9, "arrhenius_activation_energy_eV_at_250_C": {"r²SCAN+rVV10": 0.86, "rev-vdW-DF2": 0.81, "optB88-vdW": 0.77}, "log10_rate_constant_per_second": {"r²SCAN+rVV10": [2.6, 4.6, 5.9, 6.9], "rev-vdW-DF2": [3.3, 5.1, 6.4, 7.3], "optB88-vdW": [3.7, 5.5, 6.7, 7.5], "spread": [1.1, 0.9, 0.8, 0.6]}}, "log10_reverse_rate_constant_per_second": {"r²SCAN+rVV10": [-10.4, -6.1, -3.1, -1.0], "rev-vdW-DF2": [-10.6, -6.2, -3.2, -1.1], "optB88-vdW": [-10.7, -6.3, -3.3, -1.1], "spread": [0.3, 0.2, 0.2, 0.1]}, "log10_chance_that_a_colliding_molecule_reacts_before_it_leaves": {"r²SCAN+rVV10": [-0.4, -1.3, -1.9, -2.4], "rev-vdW-DF2": [-2.4, -3.1, -3.5, -3.8], "optB88-vdW": [-0.1, -0.6, -1.3, -1.8], "spread": [2.3, 2.5, 2.2, 2.0]}, "log10_rate_per_site_per_second_if_it_were_the_only_reaction": {"r²SCAN+rVV10": [2.6, 2.9, 2.2, 1.7], "rev-vdW-DF2": [1.8, 1.1, 0.7, 0.3], "optB88-vdW": [3.6, 3.6, 2.9, 2.3], "spread": [1.8, 2.5, 2.2, 2.0]}}, {"equation": "Ru(tmm)(CO)₃ → C₇H₅O₃Ru* + H*, by C–H scission", "note": "By r²SCAN+rVV10 at 150 °C its product mostly falls back, so its rate rests on the assumed further step, and would be higher if that is quicker.", "vibrations": "calculated", "over_its_transition_state_from_the_bound_molecule": {"log10_prefactor_per_second_at_250_C": 13.5, "log10_rate_constant_per_second": {"r²SCAN+rVV10": [7.5, 8.7, 9.4, 10.0], "rev-vdW-DF2": [8.7, 9.6, 10.2, 10.7], "optB88-vdW": [7.3, 8.5, 9.3, 9.9], "spread": [1.4, 1.1, 0.9, 0.8]}}, "log10_rate_per_site_per_second_if_it_were_the_only_reaction": {"r²SCAN+rVV10": [0.0, -1.5, -3.5, -4.9], "rev-vdW-DF2": [-1.4, -3.9, -5.5, -6.6], "optB88-vdW": [-0.9, -2.4, -4.2, -5.5], "spread": [1.4, 2.4, 2.0, 1.7]}}, {"equation": "Ru(tmm)(CO)₃ → RuC₇H₆O₃*, with new covalent bonds", "vibrations": "calculated and estimated", "over_its_transition_state_from_the_bound_molecule": {"log10_prefactor_per_second_at_250_C": 13.5, "log10_rate_constant_per_second": {"r²SCAN+rVV10": [-0.4, 2.3, 4.1, 5.4], "rev-vdW-DF2": [-1.2, 1.6, 3.5, 4.9], "optB88-vdW": [-1.7, 1.2, 3.2, 4.6], "spread": [1.3, 1.1, 0.9, 0.8]}}, "log10_rate_per_site_per_second_if_it_were_the_only_reaction": {"r²SCAN+rVV10": [-0.4, 0.6, 0.4, 0.2], "rev-vdW-DF2": [-2.7, -2.4, -2.2, -2.0], "optB88-vdW": [-1.7, -0.5, -0.6, -0.6], "spread": [2.3, 3.0, 2.6, 2.2]}}]}, "notes_on_the_results": {"doubts": ["This slab's lowest state is magnetic in r²SCAN+rVV10, and more weakly so in RPBE, which wasn't checked against a measurement.", "The lowest pose, at -1.75 eV in r²SCAN+rVV10, has one of the molecule's own bonds open. It isn't taken as the bound molecule, as a reaction's path opens such a bond on its way. That can be easy, and a molecule that settles in that pose is held more firmly, and may face higher barriers, than is given."]}, "run_times": ["placing of the adsorbate's starts, by geometry alone: 4 s on 4 vCPUs (AMD EPYC).", "relaxations with a learned potential, and not DFT, 2 runs (125 atoms): 2 to 37 s each on one shared H100.", "anneals by molecular dynamics, and relaxations with a learned potential, and not DFT, 4 runs (125 atoms): 20 to 56 s each on one shared H100.", "search for poses with the learned potential PET-MAD-S 1.6.0 and D3 (125 atoms): 1,212 s on 16 vCPUs (Intel Xeon).", "search for poses with the learned potential PET-OMat-S 1.0.0 and D3 (125 atoms): 875 s on 16 vCPUs (Intel Xeon).", "r²SCAN+rVV10 relaxation, with the learned potential PET-MAD choosing the steps, 9 runs (108 to 125 atoms): 638 to 4,527 s each on 32 vCPUs (AMD EPYC, Intel Xeon).", "r²SCAN+rVV10 single point, with a search for lower electronic states, 22 runs (108 to 125 atoms): 426 to 1,531 s each on 32 vCPUs (AMD EPYC, Intel Xeon).", "r²SCAN+rVV10 relaxation of a molecule in the DFT code, with the learned potential PET-MAD choosing the steps (17 atoms): 42 s on 8 vCPUs (AMD EPYC).", "r²SCAN+rVV10 single point of a molecule in the DFT code, with a search for lower electronic states (17 atoms): 45 s on 8 vCPUs (AMD EPYC).", "search for the step's paths with the learned potential PET-MAD and D3(BJ), 3 runs (125 atoms): 2,300 to 6,612 s each on 16 vCPUs (AMD EPYC, Intel Xeon).", "r²SCAN+rVV10 search for saddles and their ends in the DFT code, with the learned potential PET-MAD choosing the steps, 6 runs (125 atoms): 6,618 to 38,197 s each on 32 vCPUs (AMD EPYC, Intel Xeon).", "rev-vdW-DF2 single point, with a search for lower electronic states, 2 runs (108 to 125 atoms): 255 to 703 s each on 32 vCPUs (AMD EPYC, Intel Xeon).", "optB88-vdW single point, with a search for lower electronic states, 2 runs (108 to 125 atoms): 238 to 645 s each on 32 vCPUs (AMD EPYC, Intel Xeon).", "RPBE single point, with a search for lower electronic states, 2 runs (108 to 125 atoms): 367 to 449 s each on 32 vCPUs (AMD EPYC).", "rev-vdW-DF2 single point of a molecule in the DFT code, with a search for lower electronic states (17 atoms): 36 s on 8 vCPUs (AMD EPYC).", "optB88-vdW single point of a molecule in the DFT code, with a search for lower electronic states (17 atoms): 38 s on 8 vCPUs (AMD EPYC).", "RPBE single point of a molecule in the DFT code, with a search for lower electronic states (17 atoms): 17 s on 8 vCPUs (AMD EPYC).", "rev-vdW-DF2 single points on 5 structures in the DFT code, with a search for lower electronic states (125 atoms): 1,876 s on 32 vCPUs (AMD EPYC).", "optB88-vdW single points on 5 structures in the DFT code, with a search for lower electronic states (125 atoms): 5,661 s on 32 vCPUs (Intel Xeon).", "RPBE single points on 5 structures in the DFT code, with a search for lower electronic states (125 atoms): 3,013 s on 32 vCPUs (AMD EPYC).", "rev-vdW-DF2 single points on 3 structures in the DFT code, with a search for lower electronic states (125 atoms): 2,368 s on 32 vCPUs (Intel Xeon).", "optB88-vdW single points on 3 structures in the DFT code, with a search for lower electronic states (125 atoms): 974 s on 32 vCPUs (AMD EPYC).", "RPBE single points on 3 structures in the DFT code, with a search for lower electronic states (125 atoms): 1,218 s on 32 vCPUs (Intel Xeon).", "rev-vdW-DF2 single points on 4 structures in the DFT code, with a search for lower electronic states (125 atoms): 2,413 s on 32 vCPUs (Intel Xeon).", "optB88-vdW single points on 4 structures in the DFT code, with a search for lower electronic states (125 atoms): 1,634 s on 32 vCPUs (AMD EPYC).", "RPBE single points on 4 structures in the DFT code, with a search for lower electronic states (125 atoms): 1,611 s on 32 vCPUs (Intel Xeon).", "r²SCAN+rVV10 force constants by finite differences in the DFT code, 10 runs (108 to 125 atoms): 1,031 to 6,448 s each on 32 vCPUs (AMD EPYC, Intel Xeon).", "r²SCAN+rVV10 force constants by finite differences in the DFT code (17 atoms): 810 s on 8 vCPUs (AMD EPYC)."]}